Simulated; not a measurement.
{"property": "core-level binding energies and their shifts (XPS)", "surface": "α-cristobalite SiO₂(101) with 4.9 single silanols per nm²", "species": "What this step leaves on the surface.", "step": "First ligand exchange, on α-cristobalite SiO₂(101) with 4.9 single silanols per nm²: HfCp₂Me₂ binds at O–H and loses Me as CH₄", "equation": "O–H* + HfCp₂Me₂ → O–Hf(C₅H₅)₂Me* + CH₄", "notation": "A star marks what is bound to the surface. Cp is cyclopentadienyl and Me is methyl.", "molecules": ["HfCp₂Me₂, bis(cyclopentadienyl)dimethylhafnium", "CH₄, methane"], "structure_from": "r²SCAN+rVV10 in our DFT code relaxed it, after a search with a learned potential. In that functional the step's energy is -2.56 eV, where a negative one is downhill. That doesn't show that the step occurs, and the product may have lower forms.", "series": ["Core levels after a step on several surfaces: HfCp₂Me₂ binds at X–H and loses Me as CH₄, changing the surface", "Core levels after a step on α-cristobalite SiO₂(101) with 4.9 single silanols per nm²: M(C₅H₅)₂Me₂ binds at O–H and loses Me as CH₄, changing the central atom M", "Core levels after a step on α-cristobalite SiO₂(101) with 4.9 single silanols per nm²: Hf(C₅H₅)₂L₂ binds at O–H and loses L as HL, changing the ligand L", "Core levels after a step on α-cristobalite SiO₂(101) with 4.9 single silanols per nm²: a precursor of Hf binds at O–H and loses Me as CH₄, changing the rest of the precursor"], "slab": "The slab was cut from the bulk crystal, with two sheets of tetrahedra. Its lowest layers are held at the bulk's places, and their cut bonds are capped with H. Its top was annealed with the learned potential PET-MAD-S 1.6, and r²SCAN+rVV10 then chose among several forms. Here its cell has 64 O, 32 Si, 28 H, Hf and 11 C in all, on 1.63 nm², which makes 0.61 of the added species per nm².", "definition": "A binding energy is the energy that takes one electron out of that atom's core shell, with the other electrons relaxed and the nuclei held, as in the main line of an X-ray photoelectron spectrum (XPS). It counts from the clean face's vacuum level, with the substrate's own lines held where they are on the clean face, as spectra are aligned in practice. A measured spectrum counts from the sample's Fermi level, and so lies several eV lower, so it's the distances between the lines here, the substrate's included, that compare with one. A shift is this line less the other, so that a positive one is a higher binding energy. Its initial-state part is the change in the depth of the shell's Kohn–Sham level without a hole, and its final-state part is the rest, which is negative where the hole is better screened. Satellites, multiplets and vibrations are left out.", "method": "Plane-wave PAW DFT in VASP 6.6.1, in r²SCAN, HSE06 and PBEsol, all on that one structure, with a cutoff of 450 eV, real-space projectors, Gaussian smearing of 0.05 eV, the Γ point, and the Coulomb kernel cut off across the vacuum. The PAW files are O, Si_GW, H, Hf_sv_GW and C. Each energy is the difference of two self-consistent total energies, with and without the hole (ΔSCF). The hole is spherical and has no spin, and the rest of the core is frozen. The runs have no spin. The electron leaves the slab. Our own classical correction turns the thin slab, with a hole in every cell, into a thick solid with one hole. It treats the hole as a charge in a layered dielectric (after Komsa and Pasquarello, Phys. Rev. Lett. 110, 095505, 2013), whose permittivity is the slab's own answer to a field in r²SCAN. With a hole the bands' fillings are held, with few or no empty bands, so VASP's warnings of too few bands and of their order are expected. The energy is minimised until a step gains under 3 meV, or for at most 16 steps (twice, if those still gain over 30), in PBEsol from the ground state's orbitals, and then in each other functional from the last one's. That aims at the state which grows out of the ground state, though where the hole pulls an empty level down, electrons can drift into it. Charges are Bader's, from critic2, and count the hole's own. They're only a rough guide to a shift, since a hole makes its atom's basin swell, and the border between two atoms of one element moves easily. So a species' gain of Bader electrons overstates what the hole draws from the slab, most of all where its atom is bonded to the surface. A bond here is a distance within about 0.4 Å of the sum of two covalent radii.", "scale": "The calculation gives only differences, so each functional is made to match one measured line of each element, which no shift depends on: Hf 4f7/2 at 14.2 eV from the Fermi level in hafnium (as given by the X-Ray Data Booklet), with HSE06 made to match r²SCAN on HfCl4 gas instead; C 1s at 290.84 eV in CH4 gas (as given by Wang and Chong, 2025); O 1s at 539.9 eV in H2O gas (as given by Ozaki et al., 2016); Si 2p3/2 at 107.1 eV in SiH4 gas (our estimate from the 107.3 eV that Ozaki et al., 2016 give for Si 2p, which we take for the doublet's centre). ", "known_errors": "Our lab check was on OH, water and small molecules on oxides, half of them on TiO₂. r²SCAN missed 14 measured shifts between two lines of one element in one sample by 0.30 eV on average, or 11% of their mean size (HSE06 by 0.31 eV and PBEsol by 0.29 eV), and by 1.1 at most, and had the right sign in 14 of the 14 of 0.2 eV or more. It missed 4 distances between lines of unlike elements by 0.34 eV on average, or 0.16% (HSE06 by 0.26 eV and PBEsol by 0.53 eV), and by 0.5 at most. That met our own marks. It had no case like this one, with such a species on this sort of substrate, so these values' errors may be larger. A transition metal's own line in a compound is less sure: r²SCAN missed 6 measured shifts of Ti, Cr, Fe and Co between gases by 0.45 eV on average, or 18% (HSE06 by 0.30 eV). The scale of Hf is set in a metallic crystal, and carries over to other materials less well. On such scales r²SCAN's binding energies of gases were off from measurements by -0.1 to +0.1 eV for Sn, -1.2 to -0.3 eV for Ti, -1.1 to -0.3 eV for Cr, +0.3 to +0.4 eV for Fe and +0.2 to +0.9 eV for Co (at most 0.3%), and no other element was tested. A distance between such a line and another element's has that error too, and shifts between like compounds should be surer. On the molecules by which we chose the PAW files, r²SCAN's shifts differed on average from those of all-electron PySCF, whose whole core relaxes, by 0.04 eV for Hf (2%; 3 molecules; 0.25 eV in the final-state part alone), 0.05 eV for C (1%; 10 molecules; 0.03 eV in the final-state part alone), 0.03 eV for O (2%; 8 molecules; 0.05 eV in the final-state part alone) and 0.18 eV for Si (7%; 6 molecules; 0.11 eV in the final-state part alone). In tests on a few insulators and semiconductors, a line moved by 0.03 eV on average and 0.16 at most with the holes twice as far apart, at the same coverage (21 holes, in PBEsol); by 0.03 eV on average and 0.10 at most with a thicker slab (9 holes, in PBEsol); by 0.01 eV on average and 0.08 at most with a finer k-mesh (15 holes, in PBEsol); by 0.03 eV on average and 0.13 at most with a cutoff of 600 eV and exact projectors (9 holes, in r²SCAN). Between our thin slabs of one compound, the distance of the substrate's own lines from each other varies by up to about 0.4 eV (0.7 in SrTiO₃). No shift of a surface species from a free molecule was checked against measurements, and such a one also has the error of the face's vacuum level. The lines are for this coverage, and include the field of the species in the other cells. In three PBEsol tests outside metals, a quarter of the coverage moved a line by 0.14 to 0.37 eV, or 14 to 27% of the species' change to the vacuum level. A line also depends on its structure: bonds 0.02 Å shorter moved one molecule's Hf 4f by 0.22 eV.", "substrate": {"about": "Its own lines are of a hole on one atom near the clean slab's middle, which is only 4 Å under its outermost atoms, moved by their initial-state shifts to the mean of that element's atoms there.", "binding_energy_eV": {"Si 2p3/2": {"r²SCAN": 108.64, "HSE06": 108.69, "PBEsol": 108.4}, "O 1s": {"r²SCAN": 537.97, "HSE06": 537.95, "PBEsol": 537.94}}, "electronic_permittivity_in_the_slab's_middle_in_r²SCAN": 2.2, "change_of_the_vacuum_level_from_the_clean_face's_in_r²SCAN_eV": -0.65}, "lines": [{"line": "Hf 4f7/2", "atom": "Hf1", "which_is": "Hf in C11H13Hf, bonded to 11 C, and to O of the surface", "atoms_like_it_with_itself": 1, "bond_lengths_ang": {"C": "2.26 to 2.54", "surface O": [1.99]}, "height_over_the_clean_face's_outermost_heavy_atom_ang": 2.1, "binding_energy_eV": {"r²SCAN": 21.5, "HSE06": 21.36, "PBEsol": 21.26}, "shifts": [{"from": "free HfCp2Me2's Hf bonded to 12 C", "eV": {"r²SCAN": 0.54, "HSE06": 0.57, "PBEsol": 0.47}, "initial-state_part_in_r²SCAN_eV": 1.07, "final-state_part_in_r²SCAN_eV": -0.53}], "in_r²SCAN": {"bader_charge_without_and_with_the_hole_e": [2.23, 2.14], "species'_gain_of_bader_electrons_with_the_hole": 0.18, "correction_for_the_hole's_images_already_included_eV": 2.29}}, {"line": "C 1s", "atom": "C2", "which_is": "C in C11H13Hf, bonded to H, 2 C and Hf", "atoms_like_it_with_itself": 10, "bond_lengths_ang": {"H": [1.08], "C": [1.41, 1.41], "Hf": [2.52]}, "height_over_the_clean_face's_outermost_heavy_atom_ang": 1.7, "binding_energy_eV": {"r²SCAN": 290.17, "HSE06": 290.25, "PBEsol": 290.21}, "shifts": [{"from": "free HfCp2Me2's C bonded to H, 2 C and Hf", "eV": {"r²SCAN": 0.02, "HSE06": 0.03, "PBEsol": -0.02}, "initial-state_part_in_r²SCAN_eV": 0.59, "final-state_part_in_r²SCAN_eV": -0.57}], "in_r²SCAN": {"bader_charge_without_and_with_the_hole_e": [-0.08, -1.26], "species'_gain_of_bader_electrons_with_the_hole": 0.07, "range_of_the_like_atoms'_initial-state_shifts_from_this_one_eV": [-0.16, 0.1], "correction_for_the_hole's_images_already_included_eV": 2.28}}, {"line": "C 1s", "atom": "C3", "which_is": "C in C11H13Hf, bonded to 3 H and Hf", "atoms_like_it_with_itself": 1, "bond_lengths_ang": {"H": [1.09, 1.1, 1.1], "Hf": [2.26]}, "height_over_the_clean_face's_outermost_heavy_atom_ang": 1.9, "binding_energy_eV": {"r²SCAN": 288.84, "HSE06": 288.88, "PBEsol": 288.94}, "shifts": [{"from": "free HfCp2Me2's C bonded to 3 H and Hf", "eV": {"r²SCAN": 0.42, "HSE06": 0.44, "PBEsol": 0.38}, "initial-state_part_in_r²SCAN_eV": 1.06, "final-state_part_in_r²SCAN_eV": -0.64}], "in_r²SCAN": {"bader_charge_without_and_with_the_hole_e": [-0.45, -1.25], "species'_gain_of_bader_electrons_with_the_hole": 0.09, "correction_for_the_hole's_images_already_included_eV": 2.27}}, {"line": "O 1s", "atom": "O4", "which_is": "surface O bonded to Si, and to Hf of the species", "atoms_like_it_with_itself": 1, "bond_lengths_ang": {"Si": [1.6], "species Hf": [1.99]}, "height_over_the_clean_face's_outermost_heavy_atom_ang": 0.1, "binding_energy_eV": {"r²SCAN": 536.53, "HSE06": 536.47, "PBEsol": 536.62}, "shifts": [{"from": "the substrate's own line", "eV": {"r²SCAN": -1.44, "HSE06": -1.48, "PBEsol": -1.32}, "initial-state_part_in_r²SCAN_eV": -0.69, "final-state_part_in_r²SCAN_eV": -0.75}], "in_r²SCAN": {"bader_charge_without_and_with_the_hole_e": [-1.47, -0.84], "correction_for_the_hole's_images_already_included_eV": 2.17}}], "agreement_of_the_functionals": {"shifts_whose_sign_they_agree_on": 3, "shifts_whose_sign_they_disagree_on": 0, "other_shifts_within_0.1_eV_of_zero_in_one_or_more": 1, "their_mean_span": "0.09 eV, or 15% of the shifts' mean size"}, "clean_face's_top_atoms'_binding_energies_in_r²SCAN_eV": ["O bonded to H and Si, 0.3 Å deep: 538.52", "O bonded to 2 Si, 1.3 Å deep: 538.13", "O bonded to 2 Si, 1.9 Å deep: 538.04", "O bonded to 2 Si, 2.9 Å deep: 537.98"], "structure": {"about": "In Å, with z along the outward normal. The atoms with lines are numbered, and the rest of the species and the slab's nearest atoms follow.", "cell_ang": [[12.857, 0.0, 0.0], [-2.052, 12.692, 0.0], [0.0, 0.0, 23.0]], "atoms": ["Hf1 0.00 0.00 0.00", "C2 2.35 0.79 -0.41", "C3 -1.67 1.52 -0.12", "O4 -0.02 -0.29 -1.97", "C 0.02 -2.41 0.62", "C -0.08 -1.71 1.85", "C -1.33 -1.05 1.87", "C -2.02 -1.38 0.68", "C -1.20 -2.22 -0.09", "H 0.85 -3.01 0.29", "H 0.68 -1.67 2.61", "H -1.69 -0.41 2.66", "H -3.01 -1.04 0.41", "H -1.41 -2.63 -1.06", "C 1.53 0.96 1.73", "C 2.32 0.16 0.86", "C 1.56 1.96 -0.33", "C 1.06 2.07 0.99", "H 1.33 0.76 2.77", "H 2.83 -0.75 1.12", "H 2.85 0.42 -1.29", "H 1.36 2.64 -1.15", "H 0.42 2.85 1.36", "H -1.32 2.35 -0.75", "H -2.00 1.95 0.83", "H -2.53 1.04 -0.58", "Si 0.21 0.36 -3.41", "H -3.23 2.52 -1.43", "H -2.50 -0.60 -2.05", "H 1.24 -3.74 -2.08", "O 0.33 -3.93 -2.33", "O 1.48 1.37 -3.39", "O -1.13 1.19 -3.80", "O -3.41 -0.75 -2.32", "O 0.42 -0.77 -4.56", "O -3.91 2.93 -1.98", "O 4.00 1.49 -4.06", "O -2.76 -2.71 -3.99", "O 2.67 3.69 -3.99", "O 2.05 5.70 -2.37", "Si 2.54 2.12 -4.34", "O 2.60 -1.97 -3.82", "O -2.25 4.52 -3.37", "H 2.96 5.68 -2.05"]}, "run_times": ["the ground state of a slab in VASP, in PBEsol and then r²SCAN and then HSE06, with its answer to a field (136 atoms): 2,125 s on 16 vCPUs (AMD EPYC).", "a core hole of a slab in VASP, in PBEsol and then r²SCAN and then HSE06, 4 runs (136 atoms): 1,079 to 1,563 s each on 16 vCPUs (AMD EPYC, Intel Xeon)."]}